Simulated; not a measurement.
{"formula": "Mn2TaTe6", "space_group": "C2/m", "property": "orbital make-up of the electronic states", "method": {"name": "r²SCAN+rVV10, with Löwdin's projections of the states", "program": "our DFT code", "known_error": "In our tests on 61 crystals, our DFT code and VASP agreed within 0.05 eV on a centre and 1 point on a share nine times in ten, but another choice of orbitals often changes a share by 10 to 60% of itself, and typically moves a centre by 0.1 eV, or by 0.3 for an early metal's d and 0.7 for a metal's p."}, "notes": ["Our DFT code projects the states on free atoms' orbitals, made orthogonal by Löwdin's method, and our own script averages over energy, so counts and shares are approximate.", "A shell's centre is the mean energy of the middle 80% of its filled states, over all its element's atoms, and its marks are the means around their 10% and 90% points. Its count includes its share of the bonds, so a formally empty shell has one too.", "Energies are from the Fermi level, and states are counted down to −12 eV, or −17 for Ta 5d, Te 5s and Te 5p. A shell may have gaps between its marks, so its centre is a mean and needn't be a level. Weight in a distant band can pull a mark far out, and the centre too.", "Densities of states are of both spins, and are converged to about 5%, except beside narrow peaks and in dips. Those at the Fermi level are averaged over about 0.1 eV, so beside a steep edge they take in its tail.", "The rest of the states lies in shells that aren't named, such as most elements' outer s, or in no orbital, as between the atoms. Most metals' empty p shells aren't projected on, so their neighbours' counts and shares take in part of that weight.", "These states are calculated without spin–orbit coupling, which would split Ta 5d and Te 5p.", "The remaining notes are on the crystal's structure and ground state.", "r²SCAN+rVV10 can give a metal moments that are too large, or that the real one lacks, and can choose the wrong order."], "values": {"filled_shells": {"Mn 3d": {"electrons_per_atom": 5.5, "centre_eV": -3.48, "lower_mark_eV": -4.6, "upper_mark_eV": -1.8}, "Ta 5d": {"electrons_per_atom": 3.9, "centre_eV": -2.98, "lower_mark_eV": null, "upper_mark_eV": -0.6}, "Te 5s": {"electrons_per_atom": 1.9, "centre_eV": -11.4, "lower_mark_eV": -12.3, "upper_mark_eV": -8.0}, "Te 5p": {"electrons_per_atom": 4.4, "centre_eV": -3.0, "lower_mark_eV": -5.1, "upper_mark_eV": -1.0}}, "states_at_the_fermi_level_per_eV_per_atom": 0.39, "mean_states_per_eV_per_atom_in_ranges_from_the_fermi_level": {"−1.5 to 0 eV": 0.47, "−0.3 to 0 eV": 0.4, "0 to 0.3 eV": 0.42, "0 to 1.5 eV": 0.64}, "shares_at_the_fermi_level_percent": {"Te 5p": 63, "Ta 5d": 18, "Mn 3d": 13, "Te 5s": 2, "the rest": 4}, "states_at_the_fermi_level_per_eV_per_atom_of_its_element": {"Mn 3d": 0.24, "Ta 5d": 0.63, "Te 5s": 0.009, "Te 5p": 0.37}}, "structure": {"cell": {"a": 14.414, "b": 3.827, "c": 9.206, "beta": 105.12}, "sites": [["Mn", "4i", 0.3338, 0, 0.6693], ["Ta", "2a", 0, 0, 0], ["Te", "4i", 0.0259, 0, 0.3076], ["Te", "4i", 0.305, 0, 0.3635], ["Te", "4i", 0.3558, 0, 0.9775]], "relaxed_in": "r²SCAN+rVV10", "starting_structure": "a calculated one from the Open Quantum Materials Database"}, "ground_state": {"method": "r²SCAN+rVV10", "program": "our DFT code", "energy_above_hull_meV_per_atom": 37, "magnetic_order": "ferromagnetic"}, "notes_on_the_results": {"notes": ["Part of Ta 5d lies far down, among the s bands, which pull its lower mark down to −7.7 eV, so that isn't given as a value.", "Within 1.5 eV of the Fermi level the density of states, per eV and atom and averaged over about 0.1 eV, is highest (0.85) at the lower end of that range. Within 1.5 eV of the Fermi level it is lowest (0.34) at −0.70 eV."]}, "run_times": {"this_property": ["Our DFT code, r²SCAN+rVV10 single point with density of states (9 atoms, 400 k-points, 2,592-point k-mesh for the density of states, spin-polarised): 2.6 min on 16 vCPUs (AMD EPYC)."]}}